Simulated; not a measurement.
{"subject": "Segregation of Al in place of Ir to the Σ5 (310)[001] symmetric tilt boundary of IrAl (CsCl type)", "series": ["Guests in place of Ir at the Σ5 (310)[001] symmetric tilt boundary of IrAl (CsCl type), in which the guest changes", "Al in place of Ir at the grain boundaries of IrAl (CsCl type), in which the boundary changes"], "method": "Plane-wave PAW r²SCAN, at a cutoff of 570 eV, with no spin–orbit coupling, zero-point energy or entropy. The periodic cell has 156 sites and one guest for every 0.85 nm² of the boundary, 9.0 Å from its images. Its size is fixed, and its second boundary, whose atoms are held, is 12.8 Å away. The learned potential PET-MAD proposed forms at the boundary from 31 starts. r²SCAN relaxed 4 of those forms, mostly the likeliest to be lowest. The perfect crystal, in a cell of 128 sites, was searched likewise. A guest beside a vacancy wasn't tried, and a large one may lie lower there. Relaxations ran to 0.015 eV/Å, looser than the program's default, on 4 k-points with a Gaussian smearing of 0.25 eV. Each energy is a single point on 26 k-points, at a smearing of 0.15 eV, with a search for lower electronic states, extrapolated to no smearing. In those the program solves a few k-points and interpolates to the rest, which isn't its default, and the search's trials take a coarser mesh. The other cells' meshes are about as dense. The other methods are such single points on r²SCAN's lowest structures, scaled to their own volume of IrAl: PBEsol (330 eV, lengths × 0.9984) and RPBE (330 eV, lengths × 1.0128). Neighbours are an element's atoms up to 1.25 times as far as its nearest. A segregation energy is a form's energy less that of the guest's lowest form in the perfect crystal, so a negative one means that the boundary binds it. Whether the guest would dissolve or precipitate isn't tested.", "known_errors": "In our tests on 6 cases in conducting compounds, twice the area moved the lowest segregation energy by 0.03 eV on average (3% of the mean size, and at most 0.05 eV), and the change in the work of separation by 0.02 eV on average (2% of the mean size, and at most 0.03 eV). Harder searches on other potentials found a form over 0.05 eV lower, in the bulk or at the boundary, in 1 of 20 random cases, and on the faces in 1 of 20. The wider cells were of NiAl, RuAl and TiN, the searches were in those, ZrN and TaN, and neither had a silicide or an antisite. Perfect IrAl is barely stable against vacancies, and in r²SCAN slightly unstable. ", "lab_check": "Too few measurements could be compared to pass or fail our segregation energies in conducting compounds. Against the only one, a loosely measured free energy in NiAl, r²SCAN bound the guest too strongly, by 438% of the measured size.", "clean_boundary": {"method": "r²SCAN", "crystal": "CsCl type", "sigma": 5, "disorientation_deg": 36.87, "energy_J_m2": 1.369, "excess_volume_A": 0.5, "work_of_separation_J_m2": 3.67, "roomiest_hole_radius_A": 2.25, "roomiest_hole_radius_in_the_bulk_A": 1.67, "repeat_in_coincidence_cells": 1, "found_by": "A search of 1,011 trials on interatomic potentials, ranked by the learned PET-MAD, varied the grains' slide, the boundary's number of atoms and its repeat, at the crystal's composition. r²SCAN relaxed the lowest candidates, and this is the lowest of those that ended soundly, or the simplest that ties with it."}, "in_the_perfect_crystal": [{"form": "in place of Ir", "r²SCAN": {"site_without_the_guest": {"neighbours": "8 Al at a mean 2.59 Å and 6 Ir at a mean 2.99 Å", "Voronoi_volume_A3": 13.4}, "guest_to_neighbours_A": {"Al": [2.64, 2.64, 2.64, 2.64, 2.64, 2.64, 2.64, 2.64], "Ir": [2.94, 2.94, 2.94, 2.94, 2.94, 2.94]}, "guest_Voronoi_volume_A3": 13.8, "largest_move_of_the_host_A": 0.05, "guest_Bader_charge_e": 1.59}}], "at_the_boundary": [{"form": "in place of Ir, 1.3 Å from the plane", "such_places_per_nm2": 7.06, "r²SCAN": {"site_without_the_guest": {"neighbours": "6 Al at a mean 2.58 Å and 5 Ir at a mean 2.88 Å", "Voronoi_volume_A3": 14.6}, "guest_to_neighbours_A": {"Ir": [2.41, 2.78, 2.89, 2.9, 2.97], "Al": [2.64, 2.65, 2.72, 2.73, 2.76, 2.76]}, "guest_Voronoi_volume_A3": 15.3, "largest_move_of_the_host_A": 0.14, "guest_Bader_charge_e": 1.72, "segregation_energy_eV": -1.67}}, {"form": "in place of Ir, on the plane (the roomiest site)", "such_places_per_nm2": 3.53, "r²SCAN": {"site_without_the_guest": {"neighbours": "8 Al at a mean 2.67 Å and 6 Ir at a mean 3.16 Å", "Voronoi_volume_A3": 15.3}, "guest_off_that_site_A": 0.82, "guest_to_neighbours_A": {"Ir": [2.55, 2.55, 2.91, 2.93], "Al": [2.66, 2.66, 2.66, 2.66, 3.23, 3.23, 3.24, 3.24]}, "guest_Voronoi_volume_A3": 16.6, "largest_move_of_the_host_A": 0.2, "guest_Bader_charge_e": 1.79, "segregation_energy_eV": -1.3}}, {"form": "in place of Ir, 2.1 Å from the plane", "such_places_per_nm2": 7.06, "r²SCAN": {"site_without_the_guest": {"neighbours": "8 Al at a mean 2.62 Å and 5 Ir at a mean 2.99 Å", "Voronoi_volume_A3": 14.1}, "guest_to_neighbours_A": {"Ir": [2.57, 2.88, 2.89, 2.98, 3.2], "Al": [2.64, 2.64, 2.73, 2.73, 2.76, 2.76, 2.83, 2.83]}, "guest_Voronoi_volume_A3": 15.1, "largest_move_of_the_host_A": 0.18, "guest_Bader_charge_e": 1.5, "segregation_energy_eV": -0.52}}, {"form": "in place of Ir, 3.1 Å from the plane (the tightest site)", "such_places_per_nm2": 7.06, "r²SCAN": {"site_without_the_guest": {"neighbours": "8 Al at a mean 2.60 Å and 6 Ir at a mean 3.02 Å", "Voronoi_volume_A3": 13.6}, "guest_to_neighbours_A": {"Al": [2.58, 2.58, 2.63, 2.64, 2.7, 2.7, 2.73, 2.73], "Ir": [2.72, 2.85, 2.93, 2.93, 3.12, 3.32]}, "guest_Voronoi_volume_A3": 14.0, "largest_move_of_the_host_A": 0.11, "guest_Bader_charge_e": 1.56, "segregation_energy_eV": -0.31}}], "lowest_form": {"segregation_energy_eV": {"r²SCAN": -1.67, "PBEsol": -1.66, "RPBE": -1.59}, "agreement": "The methods agree on the sign. In r²SCAN, PBEsol and RPBE the boundary binds the guest. They span 0.08 eV, or 5% of the largest."}, "cohesion": {"method": "The cell is parted at the weakest cut that was found for the clean boundary (others may be as weak) by 13 Å of vacuum, with a dipole correction, and relaxed. The change in the work of separation is the guest's energy on the faces less that in its lowest form at the boundary (Rice and Wang's measure), so a positive one strengthens it and a negative one embrittles it. This is ideal brittle parting, with no plasticity, and it matters only as far as the guest gathers there. r²SCAN relaxed 3 of the potential's forms on the faces.", "lab_check": "Too few measurements could be compared to pass or fail our changes to cohesion in conducting compounds. r²SCAN had the right sign for 0 of 2 guests that mechanical tests find to strengthen NiAl's boundaries, or for 2 of 2 with the guest left where the cut finds it. No other compound was checked.", "with_the_guest_in_its_lowest_form_on_or_just_under_either_face": {"form": "0.9 Å beneath the outermost plane of a face that ends in Al, though open to the vacuum, with one Ir site left empty on the other face", "r²SCAN": {"site_without_the_guest": {"neighbours": "6 Al at a mean 2.53 Å and 4 Ir at a mean 2.98 Å"}, "guest_to_neighbours_A": {"Ir": [2.46, 2.47, 2.48, 2.48], "Al": [2.81, 2.96, 3.09]}, "largest_move_of_the_host_A": 0.12, "guest_Bader_charge_e": 1.82, "change_in_work_function_eV": -0.3, "segregation_energy_eV": -3.18}, "change_in_work_of_separation_eV_per_guest": {"r²SCAN": -1.51, "PBEsol": -1.46, "RPBE": -1.21}, "at_this_coverage": {"r²SCAN": {"J_m2": -0.28, "percent_of_the_clean_work": -7.8}}, "agreement": "The methods agree on the sign. In r²SCAN, PBEsol and RPBE it lowers the work of separation of the boundary. They span 0.30 eV, or 20% of the largest."}, "with_the_guest_left_where_that_cut_finds_it": "the same form"}, "structure": {"about": "The lowest form at the boundary, relaxed in r²SCAN, in Å, from the guest outwards. The boundary is normal to z.", "cell": [[8.981, 0.0, 0.0], [0.0, 9.467, 0.0], [0.0, 0.0, 25.613]], "atoms": "Al 0.00 0.00 0.00; Ir 0.00 -0.01 2.41; Al 1.54 0.84 -1.98; Al -1.55 0.84 -1.98; Al 1.55 -2.08 -0.83; Al -1.56 -2.08 -0.82; Al 1.52 1.93 1.25; Al -1.53 1.92 1.25; Ir -0.01 2.63 -0.91; Ir 2.89 -0.08 -0.13; Ir -2.90 -0.08 -0.13; Ir 0.00 -1.08 -2.76; Ir 0.00 -3.07 1.15; Ir 2.98 -0.02 2.45; Ir -2.98 -0.02 2.45; Al 1.49 -1.96 3.12; Al -1.49 -1.96 3.12; Ir 2.99 2.71 -0.89; Ir -3.00 2.71 -0.89; Ir 0.00 1.74 -3.82; Ir 2.99 -1.12 -2.88; Ir -3.00 -1.12 -2.88; Ir 0.00 2.78 3.29; Ir 0.00 -3.89 -1.91; Ir 2.99 -3.05 1.18; Ir -2.99 -3.06 1.18; Al 1.49 0.85 4.26; Al -1.49 0.85 4.26; Al 1.49 3.62 -2.82; Al -1.50 3.62 -2.82; Al 1.49 4.62 -0.12; Al -1.50 4.62 -0.12; Al 4.49 0.78 -1.88; Al 4.49 -1.98 -0.77; Al 1.49 -0.18 -4.74; Al -1.50 -0.18 -4.74; Al 4.49 1.82 1.20; Al 1.49 -2.98 -3.81; Al -1.50 -2.98 -3.81; Ir 3.00 1.74 -3.83; Ir -3.01 1.74 -3.83; Ir 3.00 2.77 3.29; Ir -3.00 2.77 3.29; Ir 3.00 -3.91 -1.93; Ir -3.01 -3.91 -1.93; Ir 0.00 -1.08 5.20; Al 1.51 4.68 2.49; Al -1.51 4.68 2.49; Ir 0.00 -3.84 4.26; Al 4.49 -1.95 3.13; Ir 0.00 -2.07 -5.71; Ir 2.99 -1.07 5.22; Ir -2.99 -1.07 5.22; Al 4.49 0.84 4.26; Al 4.49 3.60 -2.82; Ir 0.00 1.77 6.17; Al 4.49 4.64 -0.12; Ir 2.99 -3.84 4.28; Ir -3.00 -3.84 4.28; Al 1.50 2.68 -5.72; Al -1.50 2.68 -5.72; Al 1.50 3.66 5.19; Al -1.50 3.66 5.19; Al 4.49 -0.18 -4.75; Ir 0.00 4.57 -4.73; Al 4.49 -2.98 -3.82; Ir 0.00 0.76 -6.63; Ir 2.99 -2.07 -5.73; Ir -2.99 -2.07 -5.73; Al 4.49 4.68 2.49; Al 1.49 -2.94 6.16; Al -1.50 -2.94 6.16; Ir 2.99 1.77 6.17; Ir -3.00 1.77 6.17; Ir 2.99 4.57 -4.74; Ir -3.00 4.57 -4.74; Al 1.49 -0.15 7.09; Al -1.50 -0.15 7.09; Ir 2.99 0.76 -6.64; Ir -3.00 0.76 -6.64; Al 4.49 2.68 -5.74; Al 4.49 3.66 5.19; Al 1.49 -1.12 -7.64; Al -1.50 -1.12 -7.64; Al 1.49 -3.99 -6.65; Al -1.50 -3.99 -6.65; Al 4.49 -2.94 6.17; Ir 0.00 -2.04 8.08; Al 4.49 -0.15 7.09; Ir 0.00 3.61 -7.58; Ir 0.00 4.60 7.09; Al 1.49 2.70 8.07; Al -1.50 2.70 8.07; Al 1.49 1.70 -8.55; Al -1.50 1.70 -8.55; Ir 2.99 -2.04 8.08; Ir -3.00 -2.04 8.08; Ir 2.99 3.61 -7.59; Ir -3.00 3.61 -7.59; Al 4.49 -1.12 -7.64; Al 4.49 -3.99 -6.65; Ir 2.99 4.60 7.09; Ir -3.00 4.60 7.09; Ir 0.00 0.78 8.98; Ir 0.00 -3.08 -8.55; Ir 2.99 0.78 8.99; Ir -3.00 0.78 8.99; Ir 0.00 -0.21 -9.54; Ir 2.99 -3.08 -8.55; Ir -3.00 -3.08 -8.55; Al 4.49 2.70 8.07; Al 4.49 1.70 -8.55; Al 1.49 -3.97 9.00; Al -1.50 -3.97 9.00; Ir 2.99 -0.21 -9.54; Ir -3.00 -0.21 -9.54; Al 1.49 -1.10 9.98; Al -1.50 -1.10 9.98; Ir 0.00 3.63 9.93; Al 1.49 -2.11 -10.33; Al -1.50 -2.11 -10.33; Ir 0.00 2.57 -10.34; Al 1.49 4.50 -9.68; Al -1.50 4.50 -9.68; Al 4.49 -3.97 9.00; Ir 2.99 3.63 9.93; Ir -3.00 3.63 9.93; Al 4.49 -1.10 9.98; Ir 2.99 2.57 -10.34; Ir -3.00 2.57 -10.34; Al 1.49 1.71 10.89; Al -1.50 1.71 10.89; Ir 0.00 -3.07 10.90; Al 4.49 -2.11 -10.33; Al 4.49 4.50 -9.68; Ir 2.99 -3.07 10.90; Ir -3.00 -3.07 10.90; Al 1.49 0.71 -11.63; Al -1.50 0.71 -11.63; Ir 0.00 -0.21 11.89; Al 4.49 1.71 10.89; Ir 0.00 -3.86 -11.63; Ir 2.99 -0.21 11.89; Ir -3.00 -0.21 11.89; Al 4.49 0.71 -11.63; Ir 2.99 -3.86 -11.63; Ir -3.00 -3.86 -11.63; Al 1.49 4.50 12.02; Al -1.50 4.50 12.02; Al 1.49 -2.11 12.68; Al -1.50 -2.11 12.68; Ir 0.00 2.57 12.69; Ir 2.99 2.57 12.69; Ir -3.00 2.57 12.69; Al 4.49 4.50 12.02; Al 4.49 -2.11 12.68"}, "run_times": ["relaxations with the learned potential PET-MAD, which propose the guest's sites, 3 runs (128 to 156 atoms): 44 to 187 s each on 16 vCPUs (AMD EPYC, Intel Xeon).", "r²SCAN relaxation, 8 runs (128 to 156 atoms): 139 to 454 s each on 8 vCPUs (AMD EPYC).", "r²SCAN single point, with a search for lower electronic states, in the DFT code, 8 runs (128 to 156 atoms): 34 to 68 s each on one H200.", "r²SCAN single point, with a search for lower electronic states, in the DFT code (128 atoms): 35 s on one H100.", "PBEsol stresses of the perfect crystal, for its lattice, in the DFT code (2 atoms): 8 s on 16 vCPUs (AMD EPYC).", "PBEsol single point, with a search for lower electronic states, in the DFT code, 3 runs (128 to 156 atoms): 16 to 28 s each on one H200.", "RPBE stresses of the perfect crystal, for its lattice, in the DFT code (2 atoms): 8 s on 16 vCPUs (AMD EPYC).", "RPBE single point, with a search for lower electronic states, in the DFT code (128 atoms): 18 s on one H100.", "RPBE single point, with a search for lower electronic states, in the DFT code, 3 runs (128 to 156 atoms): 28 to 29 s each on one H200.", "PBEsol single point, with a search for lower electronic states, in the DFT code, 2 runs (156 atoms): 258 to 314 s each on 16 vCPUs (AMD EPYC, Intel Xeon).", "RPBE single point, with a search for lower electronic states, in the DFT code, 2 runs (156 atoms): 288 s each on 16 vCPUs (AMD EPYC).", "r²SCAN relaxation (156 atoms): 204 s on 16 vCPUs (AMD EPYC).", "r²SCAN relaxation, 4 runs (156 atoms): 17 to 22 s each on one H200.", "PBEsol single point, with a search for lower electronic states, in the DFT code (156 atoms): 28 s on one H100."]}